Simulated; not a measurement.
{"formula": "TmRu4B4", "space_group": "I4_1/acd", "property": "orbital make-up of the electronic states", "method": {"name": "r²SCAN, with Löwdin's projections of the states", "program": "our DFT code", "known_error": "In our tests on 61 crystals, our DFT code and VASP agreed within 0.05 eV on a centre and 1 point on a share nine times in ten, but another choice of orbitals often changes a share by 10 to 60% of itself, and typically moves a centre by 0.1 eV, or by 0.3 for an early metal's d and 0.7 for a metal's p."}, "notes": ["Our DFT code projects the states on free atoms' orbitals, made orthogonal by Löwdin's method, and our own script averages over energy, so counts and shares are approximate.", "A shell's centre is the mean energy of the middle 80% of its filled states, over all its element's atoms, and its marks are the means around their 10% and 90% points. Its count includes its share of the bonds, so a formally empty shell has one too.", "Energies are from the Fermi level, and states are counted down to −12 eV, or −17 for Tm 5d and B 2p. A shell may have gaps between its marks, so its centre is a mean and needn't be a level. Weight in a distant band can pull a mark far out, and the centre too.", "Densities of states are of both spins, and are converged to about 5%, except beside narrow peaks and in dips. Those at the Fermi level are averaged over about 0.1 eV, so beside a steep edge they take in its tail.", "The rest of the states lies in shells that aren't named, such as most elements' outer s, or in no orbital, as between the atoms. Most metals' empty p shells aren't projected on, so their neighbours' counts and shares take in part of that weight.", "The d shell of Tm is wide enough to take in part of the neighbours' states, so its weight in the filled states and at the Fermi level can be too high.", "The remaining notes are on the crystal's structure and ground state.", "Tm is calculated as trivalent, with its 4f electrons held in the core, so their moment and levels are left out. Its PAW file is pslibrary's, regenerated with an added f projector that was set by agreement with VASP."], "caution": "The crystal's structure or ground state is in some doubt; see the notes after the results.", "structure": {"origin_choice": 2, "cell": {"a": 7.414, "c": 14.953}, "sites": [["Tm", "8b", 0, 0.25, 0.125], ["Ru", "32g", 0.1151, 0.1004, 0.4366], ["B", "32g", 0.1398, 0.0824, 0.2937]], "relaxed_in": "r²SCAN", "starting_structure": "a calculated one from the Materials Project"}, "values": {"filled_shells": {"Tm 5d": {"electrons_per_atom": 1.9, "centre_eV": -3.02, "lower_mark_eV": -8.2, "upper_mark_eV": -0.3}, "Ru 4d": {"electrons_per_atom": 7.2, "centre_eV": -2.87, "lower_mark_eV": -6.1, "upper_mark_eV": -0.5}, "B 2p": {"electrons_per_atom": 2.4, "centre_eV": -4.31, "lower_mark_eV": -7.4, "upper_mark_eV": -1.4}}, "states_at_the_fermi_level_per_eV_per_atom": 0.77, "mean_states_per_eV_per_atom_in_ranges_from_the_fermi_level": {"−1.5 to 0 eV": 0.78, "−0.3 to 0 eV": 0.92, "0 to 0.3 eV": 0.37, "0 to 1.5 eV": 0.26}, "shares_at_the_fermi_level_percent": {"Ru 4d": 73, "B 2p": 13, "Tm 5d": 8, "the rest": 6}, "states_at_the_fermi_level_per_eV_per_atom_of_its_element": {"Tm 5d": 0.58, "Ru 4d": 1.26, "B 2p": 0.22}}, "ground_state": {"method": "r²SCAN", "program": "our DFT code", "energy_above_hull_meV_per_atom": 0, "magnetic_order_without_4f_moments": "none"}, "notes_on_the_results": {"notes": ["Within 1.5 eV of the Fermi level the density of states, per eV and atom and averaged over about 0.1 eV, is highest (0.93) at −0.20 eV. Within 1.5 eV of the Fermi level it is lowest (0.019) at +0.45 eV.", "The remaining notes are on the crystal's structure and ground state.", "Learned potentials relaxed some other structures of this formula and put them higher, and DFT didn't calculate them, so one may still be lower."]}, "run_times": {"this_property": ["Our DFT code, r²SCAN single point with density of states (36 atoms, 6×6×6 k-mesh, 10×10×10 k-mesh for the density of states): 55 s on 16 vCPUs (AMD EPYC)."]}}